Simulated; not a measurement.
{"formula": "Sr3Cu3(PO4)4", "space_group": "P2_1/c", "property": "core-level shift in X-ray photoemission", "of": {"line": "P 2p", "reference": "CoP, in space group 62"}, "method": {"name": "r²SCAN without spin–orbit coupling, with a core electron taken out of one atom in a supercell of 104 atoms, and the valence electrons relaxed (ΔSCF). Our own script subtracts the reference crystal's result", "program": "VASP 6.6.1, with our DFT code and pydefect 0.10.1 for a charged supercell's images", "known_error": "Our only tests on magnets were ten lines of Fe, Co, Ni, NiO, Co₃Sn₂S₂, CuBi₂O₄ and VN (to which r²SCAN gives moments), of which divalent Cu's lay 1.5 eV below the measured one, and the others from 0.7 below to 0.4 above, while in ionic oxides without moments most lines were about 1 eV too high."}, "notes": ["The spins were started in the crystal's ferrimagnetic order. The reference, CoP, is calculated with no moments allowed, so any shift includes what the moments themselves do.", "The hole leaves the supercell charged. The screening part includes a correction of +0.52 eV for its periodic images, with the electrons' permittivity of 3.0 to 3.6 that our DFT code gives in PBEsol+U.", "Where P is bonded to oxygen or fluorine, as here, its line is less sure than usual. In our tests on oxides, a second code's shifts differed from VASP's by 0.3 to 0.5 eV.", "Counted from the valence band's top, as the known error's measurements of such crystals are too, a shift tells as much of that top as of the atom's charge. Counted from the Fermi level, as most spectra are, the line would lie higher by up to that top's real distance from the conduction band. The top is r²SCAN's, whose error differs between kinds of state, so a small shift between two crystals with unlike tops may be the functional's.", "The sites of P are numbered as the structure lists them, and a value without a site is the mean over its atoms.", "A positive shift is a higher binding energy than the reference's. The initial-state part is from the level's depth in the ground state, and the screening part is positive where the hole is screened less well than in the reference. Satellites, vibrations and surfaces are left out.", "The level's depth is from the crystal's own cell, and the screening part from two runs of the supercell with the same settings, with the hole and without. There the hole's atom is a species of its own, and the others may have softer PAW files.", "The reference was calculated at its measured structure.", "The remaining notes are on the crystal's structure and ground state.", "r²SCAN can choose the wrong magnetic order, or give one to a crystal that really has none."], "caution": "The crystal's structure or ground state is in some doubt; see the notes after the results.", "values": {"binding_energy_from_the_valence_band_top_eV": 131.54, "binding_energy_shift_eV": 2.04, "initial_state_part_eV": -0.51, "screening_part_eV": 2.55, "binding_energy_from_the_valence_band_top_by_site_eV": {"P1": 131.27, "P2": 131.81}, "binding_energy_shift_by_site_eV": {"P1": 1.77, "P2": 2.31}, "initial_state_part_by_site_eV": {"P1": -0.79, "P2": -0.23}, "screening_part_by_site_eV": {"P1": 2.56, "P2": 2.54}, "counted_from": "the valence band's top", "reference_counted_from": "the Fermi level"}, "structure": {"cell": {"a": 9.23, "b": 4.936, "c": 17.338, "beta": 119.78}, "sites": [["Sr", "2a", 0, 0, 0], ["Sr", "4e", 0.3067, 0.034, 0.2638], ["Cu", "2d", 0.5, 0, 0.5], ["Cu", "4e", 0.2061, 0.5349, 0.3789], ["P", "4e", 0.0333, 0.5234, 0.1637], ["P", "4e", 0.4387, 0.5115, 0.5871], ["O", "4e", 0.0213, 0.6698, 0.6439], ["O", "4e", 0.0935, 0.1322, 0.6094], ["O", "4e", 0.1364, 0.5752, 0.85], ["O", "4e", 0.1749, 0.0165, 0.7625], ["O", "4e", 0.2697, 0.5674, 0.5036], ["O", "4e", 0.4256, 0.1904, 0.9191], ["O", "4e", 0.4358, 0.5888, 0.6709], ["O", "4e", 0.4928, 0.212, 0.5922]], "relaxed_in": "r²SCAN", "starting_structure": "a calculated one from the Materials Project"}, "ground_state": {"method": "r²SCAN", "program": "our DFT code", "energy_above_hull_meV_per_atom": 6, "magnetic_order": "ferrimagnetic", "kind_of_order_is_decided_in_this_method": false}, "notes_on_the_results": {"notes": ["The remaining notes are on the crystal's structure and ground state.", "The magnetic order is undecided, since the lowest states are too close to rank with confidence.", "Without a U, the gap in r²SCAN of a compound with moments on an open d shell can be several times too narrow."]}, "run_times": {"this_property": ["Our DFT code, PBEsol+U DFPT permittivity and Born charges with their ground state (52 atoms, 30 k-points, further k-points of its own for the field's response, spin-polarised): 4.0 min on 16 vCPUs (AMD EPYC).", "pydefect, image-charge correction: 2 s on 4 vCPUs (AMD EPYC).", "Its runs, timed or not, include those on its reference."]}}